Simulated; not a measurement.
{"formula": "La2Rh3AuAs4", "space_group": "P-4m2", "property": "orbital make-up of the electronic states", "method": {"name": "r²SCAN, with Löwdin's projections of the states", "program": "our DFT code", "known_error": "In our tests on 61 crystals, our DFT code and VASP agreed within 0.05 eV on a centre and 1 point on a share nine times in ten, but another choice of orbitals often changes a share by 10 to 60% of itself, and typically moves a centre by 0.1 eV, or by 0.3 for an early metal's d and 0.7 for a metal's p."}, "notes": ["Our DFT code projects the states on free atoms' orbitals, made orthogonal by Löwdin's method, and our own script averages over energy, so counts and shares are approximate.", "A shell's centre is the mean energy of the middle 80% of its filled states, over all its element's atoms, and its marks are the means around their 10% and 90% points. Its count includes its share of the bonds, so a formally empty shell has one too.", "Energies are from the Fermi level, and states are counted down to −12 eV, or −17 for La 5d, As 4s and As 4p. A shell may have gaps between its marks, so its centre is a mean and needn't be a level. Weight in a distant band can pull a mark far out, and the centre too.", "Densities of states are of both spins, and are converged to about 5%, except beside narrow peaks and in dips. Those at the Fermi level are averaged over about 0.1 eV, so beside a steep edge they take in its tail.", "The rest of the states lies in shells that aren't named, such as most elements' outer s, or in no orbital, as between the atoms. Most metals' empty p shells aren't projected on, so their neighbours' counts and shares take in part of that weight.", "The d shell of La is wide enough to take in part of the neighbours' states, so its weight in the filled states and at the Fermi level can be too high.", "The f shell of La is empty in the free atom, so its count is mixed in from other states, and its weight in the filled states and at the Fermi level depends much on the projection.", "These states are calculated without spin–orbit coupling, which would split Au 5d."], "values": {"filled_shells": {"La 5d": {"electrons_per_atom": 2.2, "centre_eV": -2.83, "lower_mark_eV": null, "upper_mark_eV": -0.5}, "La 4f": {"electrons_per_atom": 0.2, "centre_eV": -1.88, "lower_mark_eV": -5.3, "upper_mark_eV": -0.2}, "Rh 4d": {"electrons_per_atom": 8.3, "centre_eV": -2.73, "lower_mark_eV": -5.2, "upper_mark_eV": -0.8}, "Au 5d": {"electrons_per_atom": 9.5, "centre_eV": -5.27, "lower_mark_eV": -6.3, "upper_mark_eV": -3.0}, "As 4s": {"electrons_per_atom": 1.6, "centre_eV": -11.8, "lower_mark_eV": -12.7, "upper_mark_eV": -6.6}, "As 4p": {"electrons_per_atom": 3.5, "centre_eV": -4.11, "lower_mark_eV": -6.3, "upper_mark_eV": -1.0}}, "states_at_the_fermi_level_per_eV_per_atom": 0.48, "mean_states_per_eV_per_atom_in_ranges_from_the_fermi_level": {"−1.5 to 0 eV": 0.67, "−0.3 to 0 eV": 0.53, "0 to 0.3 eV": 0.43, "0 to 1.5 eV": 0.36}, "shares_at_the_fermi_level_percent": {"Rh 4d": 41, "As 4p": 25, "La 5d": 15, "As 4s": 5, "La 4f": 4, "Au 5d": 3, "the rest": 6}, "states_at_the_fermi_level_per_eV_per_atom_of_its_element": {"La 5d": 0.35, "La 4f": 0.098, "Rh 4d": 0.65, "Au 5d": 0.14, "As 4s": 0.063, "As 4p": 0.3}}, "structure": {"cell": {"a": 4.405, "c": 9.925}, "sites": [["La", "2g", 0, 0.5, 0.256], ["Rh", "1a", 0, 0, 0], ["Rh", "2g", 0, 0.5, 0.6114], ["Au", "1b", 0.5, 0.5, 0], ["As", "1c", 0.5, 0.5, 0.5], ["As", "1d", 0, 0, 0.5], ["As", "2g", 0, 0.5, 0.8575]], "relaxed_in": "r²SCAN", "starting_structure": "a calculated one from the Alexandria database"}, "ground_state": {"method": "r²SCAN", "program": "our DFT code", "energy_above_hull_meV_per_atom": 50, "magnetic_order": "none"}, "notes_on_the_results": {"notes": ["Part of La 5d lies far down, among the s bands, which pull its lower mark down to −9.0 eV, so that isn't given as a value.", "Within 1.5 eV of the Fermi level the density of states, per eV and atom and averaged over about 0.1 eV, is highest (0.90) at the lower end of that range. Within 1.5 eV of the Fermi level it is lowest (0.30) at +0.60 eV."]}, "run_times": {"this_property": ["Our DFT code, r²SCAN single point with density of states (10 atoms, 256 k-points, 1,575-point k-mesh for the density of states): 37 s on 16 vCPUs (AMD EPYC)."]}}